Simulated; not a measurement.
{"fragment": "WCl6", "formula": "WCl6", "face": "tetragonal WSi₂(112)", "about": "Part of a network of reactions for the thermal atomic layer deposition of WSi2 on itself. The slab was cut from the crystal at rev-vdW-DF2's lattice (a = 3.226, c = 7.858 Å), and is 8.4 Å thick, with its lowest 57% of atoms held and Si outermost. In rev-vdW-DF2 it had the lowest surface energy of 19 endings of 9 low-index faces that aren't polar, each in its smallest cell, at chemical potentials midway between those of the film's equilibria with its two neighbouring solids. In rev-vdW-DF2's tests of this slab with Cl, CO and an adatom, a finer k-mesh than the energies' moved an energy of adsorption by up to 0.005 eV (0.3%), a wider cell (where the site was the same) by 0.04 eV (2.4%), and more held layers by 0.09 eV (5.5%), where the percentages are of those energies' mean size. Its outer atoms shift off their symmetric places, in patterns that lie within 0.02 eV a cell of one another. The film is taken to be this form of the crystal, though it may grow in another, or be amorphous.", "method": "Plane-wave PAW DFT. rev-vdW-DF2 made the structures and vibrations, from starts that learned potentials proposed, and r²SCAN+rVV10, optB88-vdW and RPBE are single points on those structures. optB88-vdW is close kin to rev-vdW-DF2, so their agreement shows little, and RPBE has no dispersion, so it binds large fragments too weakly. A star marks what is adsorbed. Each fragment is alone in its cell on a clean face, where a film that grows is crowded and rough. Energies are electronic, with no zero-point energy unless they say so. The slab is W24Si60, with its lowest 48 atoms held, in a cell of 1.24 nm² by 27.5 Å, with a dipole correction. Its k-mesh is 2×2 shifted for structures and 3×3 for energies, which are extrapolated from a Gaussian smearing of 0.2 eV. Each energy had a search for lower electronic states. rev-vdW-DF2's also tested for a magnet, and the other methods have spin only where it found one. Free molecules and solids were relaxed in rev-vdW-DF2 too, in cells and meshes of their own, and each method has one cutoff for them and the slab. Atoms count as bonded within 1.22 times the sum of their covalent radii plus 0.1 Å, and hollows of different stacking aren't told apart. Wavenumbers are with the slab held still, so by the reduced mass the stretch of a bond to one of its atoms is too low, by up to about half where that atom is much the lighter.", "search": "The learned potential PET-MAD relaxed 112 starts, which were made by bringing the free molecule down onto the face, so a form that lies behind a barrier isn't among them. It then tried 96 changes to the lowest. Another learned potential relaxed 144 more starts. DFT relaxed 5 of the proposed structures. Its metal stayed off the slab. ", "known_errors": ["Against 9 binding energies of H, O and small molecules on Ru, Rh and Ir, derived from measurements, the mean absolute error was 0.33 eV (29% of the mean size) in rev-vdW-DF2, 0.49 (43%) in r²SCAN+rVV10, 0.33 (29%) in optB88-vdW and 0.29 (25%) in RPBE. In rev-vdW-DF2, all of them were too strong. RPBE's error is mostly that of NH₃ and two alkanes, which it binds too weakly or not at all. In rev-vdW-DF2, 7 differences between them of over 0.2 eV (0.61 on average) were 25% off, and 100% had the right sign. So rev-vdW-DF2 missed our pass mark (0.2 eV and 25%, with differences under 50% off and 85% right in sign). Trends between faces are barely tested. No measured case had a halogen, a precursor or a large ligand, or was on Mo or a compound.", "In all 26 whole reactions that were checked against tabulated enthalpies (of metal halides, carbonyls and RuO₄), all four methods put the way from the gaseous precursor to the film too far uphill, by a mean 1.6 to 1.9 eV a molecule (47% to 57% of the mean size). Their spread doesn't show this error, and how it's shared among the steps is unknown.", "A random 75 early fragments were searched again, about three times as hard and from another seed. In rev-vdW-DF2 that found a state over 0.1 eV lower (3% of a mean formation energy) in 6 of them, by at most 0.8 eV. The larger ones among them had had about 50 to 65 starts on PET-MAD, where later ones have 112."], "adsorption_energy_eV": {"reaction": "WCl6(g) → WCl6*", "rev-vdW-DF2": -2.27, "r²SCAN+rVV10": -2.83, "optB88-vdW": -2.41, "RPBE": -1.3, "range": "1.53 eV, 69% of their mean size (0.56 eV without RPBE)", "signs": "agree"}, "formation_energy_eV": {"reaction": "W(solid) + 6 HCl(g) → WCl6* + 3 H2(g)", "rev-vdW-DF2": -3.54, "r²SCAN+rVV10": -3.98, "optB88-vdW": -4.1, "RPBE": -2.05, "range": "2.05 eV, 60% of their mean size (0.56 eV without RPBE)", "signs": "agree"}, "desorption": {"about": "Whole, by detailed balance with an ideal gas, assuming that every collision sticks with no barrier, on 15 sites a nm². It may react sooner. The adsorbate's atoms vibrate harmonically on a rigid slab, with imaginary modes and those under 50 cm⁻¹ raised to that, which understates the entropy of what is loosely bound.", "°C": [200, 300, 400], "rev-vdW-DF2_zero_point_change_on_adsorbing_eV": 0.01, "free_energy_of_adsorption_at_10_Pa_eV": {"rev-vdW-DF2": [-1.05, -0.82, -0.58], "r²SCAN+rVV10": [-1.62, -1.38, -1.14], "optB88-vdW": [-1.2, -0.96, -0.73], "RPBE": [-0.08, 0.15, 0.39]}, "log10_rate_constant_per_s": {"rev-vdW-DF2": [-7.6, -3.6, -0.8], "r²SCAN+rVV10": [-13.6, -8.6, -5.0], "optB88-vdW": [-9.2, -4.9, -1.9], "RPBE": [2.7, 4.9, 6.4], "range": [16.3, 13.5, 11.4], "range_without_RPBE": [6.0, 5.0, 4.2]}}, "in_rev-vdW-DF2": {"bonded": "Cl to 1 Si (×2)", "bonds_to_the_slab_Å": {"Cl5–Si(s)": [2.17], "Cl7–Si(s)": [2.17]}, "own_bonds_Å": {"W1–Cl2": 2.29, "W1–Cl3": 2.27, "W1–Cl4": 2.27, "W1–Cl5": 2.76, "W1–Cl6": 2.29, "W1–Cl7": 2.74}, "bader_charge_e": -1.28, "bader_charges_e": {"W1": 1.93, "Cl2": -0.49, "Cl3": -0.43, "Cl4": -0.43, "Cl5": -0.69, "Cl6": -0.49, "Cl7": -0.69}, "work_function_eV": {"clean": 4.63, "with_it": 5.37}, "moment_of_the_cell_μB": 1.66, "largest_move_of_a_slab_atom_Å": 0.07, "wavenumbers_cm-1": "12 23 36 43 46 78 89 98 99 121 136 149 159 170 172 279 281 340 357 358 386", "structure_Å": "W1 0.00 0.00 3.64; Cl2 1.55 -1.53 2.92; Cl3 1.12 1.16 5.24; Cl4 -1.13 -1.14 5.25; Cl5 -1.64 -1.70 2.21; Cl6 -1.56 1.51 2.91; Cl7 1.63 1.66 2.20; Si(s) -1.45 -1.65 0.05; Si(s) 1.65 1.58 0.03"}, "doubts": ["Some of these results are doubtful; see the notes after them."], "notes_on_the_results": {"doubts": ["In DFT 1 of its 5 starts didn't stay whole, and the lowest of those became WCl5* + Cl*, so this minimum may be a high and short-lived one, whose energy is no guide to how strongly the face binds it."]}, "run_times": ["a search for a fragment's poses with the learned potential PET-MAD (91 atoms): 1,088 s on 16 vCPUs (AMD EPYC).", "relaxations with a learned potential, and not DFT (91 atoms): 13 s on one shared H100.", "rev-vdW-DF2 relaxation of a slab, 6 runs (84 to 91 atoms): 26 to 610 s each on 16 vCPUs (AMD EPYC).", "rev-vdW-DF2 single point on a slab, with a search for lower electronic states, 3 runs (84 to 91 atoms): 15 to 400 s each on 16 vCPUs (AMD EPYC).", "r²SCAN+rVV10 single point on a slab, with a search for lower electronic states, 2 runs (84 to 91 atoms): 90 to 627 s each on 16 vCPUs (AMD EPYC).", "optB88-vdW single point on a slab, with a search for lower electronic states, 2 runs (84 to 91 atoms): 30 to 296 s each on 16 vCPUs (AMD EPYC).", "RPBE single point on a slab, with a search for lower electronic states, 2 runs (84 to 91 atoms): 39 to 198 s each on 16 vCPUs (AMD EPYC, Intel Xeon).", "rev-vdW-DF2 force constants of an adsorbate by finite differences in the DFT code, 2 runs (91 atoms): 658 to 713 s each on 16 vCPUs (AMD EPYC)."]}